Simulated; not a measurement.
{"formula": "Eu2GeS4", "space_group": "P2_1", "property": "dielectric response", "method": {"name": "r²SCAN finite displacements for the vibrations and the Born charges, by forces and Berry phases, and HSE06 perturbation theory for the electronic permittivity, at 0 K, in its magnetic order", "program": "dft", "known_error": "In our tests of this method on magnetic insulators in which HSE06 gave a value, most of them with a U, the electronic permittivity was typically 5% from the measured one (12 crystals, whose mean errors reached 10%), and the static one typically 7% (15, many measured at room temperature, whose mean errors reached 21%)."}, "notes": ["Perturbation theory here doesn't take r²SCAN with spin, so the electronic permittivity is HSE06's, on the same structure. In our tests HSE06's electronic permittivity was 5% below the measured one in MnO, but 20 and 51% above it in two compounds of Eu.", "The indices and the reflectance, at normal incidence, hold well below the gap and above the vibrations, and the polarisability is by Clausius and Mossotti's relation. A single permittivity is a mean over directions, and the single index and the reflectance follow from the mean electronic permittivity. The principal indices are listed lowest first, and the birefringence is their spread.", "Tensors have x along a and y in the plane of a and b, and a Born tensor is that of the atom at its site's listed position, with a row for each direction of the field. An element's sites are numbered in the structure's order.", "The listed frequencies are harmonic, at Γ and transverse, with each degenerate set given once. Stability away from Γ wasn't calculated.", "The static permittivity is for a cell that keeps its shape, so it leaves out any part from a piezoelectric strain.", "The remaining notes are on the crystal's structure and ground state.", "r²SCAN can make the volume of a compound of divalent Eu 5% too small.", "r²SCAN puts europium's filled 4f states too high, so the real gap may be much wider than r²SCAN's.", "r²SCAN can choose the wrong magnetic order, or give one to a crystal that really has none."], "caution": "Some of these results are doubtful; see the notes after them.", "values": {"static_permittivity": 11.2, "electronic_permittivity": 5.13, "ionic_permittivity": 6.03, "refractive_index": 2.26, "principal_refractive_indices": [2.242, 2.266, 2.284], "birefringence": 0.042, "reflectance_below_the_gap": 0.15, "electronic_polarisability_Å3_per_formula_unit": 23.8, "static_permittivity_tensor": [[10.7, 0, 0.3], [0, 12.2, 0], [0.3, 0, 10.6]], "electronic_permittivity_tensor": [[5.17, 0, -0.04], [0, 5.03, 0], [-0.04, 0, 5.18]], "born_charges_e": [{"site": "Eu1", "mean": 2.3, "tensor": [[2.6, -0.03, -0.3], [0.03, 2.31, 0.09], [-0.09, 0.12, 2.0]]}, {"site": "Eu2", "mean": 2.69, "tensor": [[2.4, 0.07, 0.14], [0.01, 2.46, -0.09], [-0.08, -0.16, 3.21]]}, {"site": "Ge", "mean": 2.67, "tensor": [[2.91, 0.16, 0.02], [0.19, 2.44, 0.18], [0.01, 0.04, 2.65]]}, {"site": "S1", "mean": -1.9, "tensor": [[-1.94, -0.03, -0.08], [-0.05, -2.11, -0.1], [0.09, -0.15, -1.66]]}, {"site": "S2", "mean": -1.86, "tensor": [[-1.72, -0.16, -0.07], [-0.14, -2.18, -0.11], [-0.17, -0.04, -1.67]]}, {"site": "S3", "mean": -1.9, "tensor": [[-1.8, 0.21, -0.25], [0.1, -1.48, -0.22], [-0.48, -0.09, -2.42]]}, {"site": "S4", "mean": -2.0, "tensor": [[-2.45, 0.17, 0.54], [0.1, -1.43, 0.15], [0.73, 0.2, -2.11]]}], "infrared_active_frequencies_cm-1": [60, 60, 64, 67, 69, 71, 75, 83, 91, 100, 107, 110, 115, 118, 119, 119, 126, 144, 153, 153, 165, 175, 186, 187, 198, 199, 211, 221, 238, 246, 252, 348, 354, 372, 375, 378, 381, 394, 399], "permittivity_that_each_adds": [0.01, 0.0, 0.02, 0.28, 0.37, 0.01, 0.0, 1.31, 0.02, 0.06, 0.21, 0.0, 0.83, 0.46, 0.36, 0.0, 0.01, 0.0, 0.0, 0.1, 0.03, 0.1, 0.02, 0.15, 0.19, 0.34, 0.07, 0.24, 0.01, 0.01, 0.16, 0.06, 0.01, 0.14, 0.02, 0.26, 0.01, 0.02, 0.13], "other_optical_frequencies_cm-1": [], "highest_polar_longitudinal_frequency_cm-1": 419}, "structure": {"cell": {"a": 6.646, "b": 6.793, "c": 8.025, "beta": 107.98}, "sites": [["Eu", "2a", 0.2161, 0, 0.0519], ["Eu", "2a", 0.2605, 0.9899, 0.5655], ["Ge", "2a", 0.2344, 0.53, 0.8035], ["S", "2a", 0.011, 0.2647, 0.264], ["S", "2a", 0.0302, 0.2644, 0.7487], ["S", "2a", 0.4155, 0.5763, 0.0826], ["S", "2a", 0.4298, 0.5639, 0.6256]], "relaxed_in": "r²SCAN", "starting_structure": "a calculated one from the Materials Project"}, "ground_state": {"method": "r²SCAN", "program": "dft", "energy_above_hull_meV_per_atom": 0, "magnetic_order": "ferromagnetic"}, "notes_on_the_results": {"notes": ["Of the 6.03 that the ions add to the mean permittivity, 1.31 comes from the vibration at 83 cm⁻¹ (kinetic energy 45% S, 40% Eu and 16% Ge) and 0.83 from that at 115 cm⁻¹ (37% Eu, 34% S and 29% Ge). The lowest vibration that adds 0.1 or more is at 67 cm⁻¹ (92% Eu), and adds 0.28. The polar vibrations' mean frequency, weighted by what each adds and taken over inverse squares, is 107 cm⁻¹.", "The lowest optical vibration's kinetic energy is 89% Eu, and the highest one's 68% S and 32% Ge.", "Where the gap without exact exchange is narrow or closed, as it is here, HSE06's electronic permittivity can be far off.", "For comparison, the crystal was relaxed again and calculated wholly in PBEsol, with a U of 8.8 eV on Eu. Its volume there is 2.0% smaller. Its gap on the k-mesh is then 2.28 eV. That gives a mean electronic permittivity of 5.79 and a static one of 12.4, with the lowest vibration at 58 cm⁻¹. That relaxation, and any run in PBEsol with phonons or Berry phases, count in this record's times, but not in its values."]}, "run_times": {"this_property": ["r²SCAN finite-difference Γ-point phonons with their ground state (14 atoms, 120 k-points, spin-polarised): 18 min on 16 vCPUs (AMD EPYC).", "r²SCAN single point with Berry-phase polarisation, 43 runs (14 atoms, 180 k-points, spin-polarised): 34 s to 2.5 min each on 16 vCPUs (AMD EPYC), summing to 43 min.", "HSE06 single point (14 atoms, 24 k-points, spin-polarised): 82 s on 16 vCPUs (AMD EPYC).", "HSE06 DFPT permittivity and Born charges with their ground state (14 atoms, 24 k-points, further k-points of its own for the field's response, spin-polarised): 11 min on 32 vCPUs (Intel Xeon).", "PBEsol+U single point (14 atoms, 24 k-points, spin-polarised): 18 s on 4 vCPUs (AMD EPYC).", "PBEsol+U single point (14 atoms, 120 k-points, spin-polarised): 21 s on 16 vCPUs (AMD EPYC).", "PBEsol+U relaxation (14 atoms, 24 k-points, spin-polarised, 6 steps): 15 s on 16 vCPUs (AMD EPYC).", "PBEsol+U single point with band energies, 3 runs (14 atoms, 120 k-points, spin-polarised): from 28 s (bands at 22 k-points) to 40 s (bands at 87 k-points) on 16 vCPUs (AMD EPYC), summing to 97 s.", "PBEsol+U DFPT Γ-point phonons, permittivity and Born charges with their ground state (14 atoms, 48 k-points, further k-points of its own for the field's response, spin-polarised): 2.5 min on 16 vCPUs (AMD EPYC).", "Together these used 24 vCPU-hours."]}}